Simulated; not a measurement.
{"material": "amorphous SiO₂/largely crystalline HfO₂ with an oxide layer of 75% V and 25% Zr", "family": "dipole layers between amorphous silica and largely crystalline hafnia", "design": {"dopant": "Zr", "codopant": "V", "share": 75}, "added_cations_1e14_per_cm2": {"V": 5.44, "Zr": 1.81}, "method": "Learned potentials made this structure. NEP89 quenched the two films, and PET-MAD relaxed them, and then, with every mass set to 25 u, melted the middle of the stack at 5000 K, held it at 3200 K for 4.5 ps, cooled it to 1400 K in 9 ps and then to 100 K, and relaxed it. r²SCAN at 500 eV (PAW, Γ point, dipole correction) then relaxed it for up to 12 steps, towards 0.12 eV/Å. Atoms tagged 0 stayed where the potentials put them, and those tagged 2 moved as one body. The undoped stacks' and crystalline oxides' values were calculated beforehand in the DFT code, with the same PAW files. A threshold shift is the vacuum step of a blank, which is the same stack with a layer of HfO₂, less this stack's.", "check_against_measurements": "This method missed its check: for six elements, differences between mean shifts were 0.32 V off, where 0.25 was allowed and predicting no change gives 0.44. That supports a large change's direction, and not its size. The other quantities are unchecked. No measured shift was compared for V. No measured shift was compared for Zr.", "limits": "There is no silicon channel, gate metal or fixed charge, and the layer was put at the interface by hand. The potentials have no explicit long-range electrostatics. PET-MAD's energies favour large dipoles more than r²SCAN's do, so it probably exaggerates differences between layers. The slab's free faces can set its gap. The melt's height is fixed by an assumed volume for each oxide, which the added thickness mostly repeats.", "note": "This is one small glass. Its step scatters from glass to glass by 0.6 to 1.2 V, depending on the layer, so only the mean of many is a prediction. A state's shares are as the DFT code divides it among the atoms, and another division would give other shares.", "zero_of_the_shifts": "The blank only adds HfO₂ to HfO₂, which should shift nothing, yet its vacuum step lies 0.26 ± 0.05 V from that of the stack with no layer, for an unknown cause. So the zero of these shifts is unsure by about that much, and those from the blank were mostly more negative than the measured ones. This layer's mean shift is negative from the blank and positive from the stack with no layer, so the calculation doesn't show which way it moves a threshold.", "threshold_shift_of_all_cells_V": {"mean": -0.141, "standard_error": 0.065, "cells": 125, "mean_from_the_stack_with_no_layer": 0.126}, "r2SCAN": {"vacuum_step_hafnia_less_silica_eV": -0.825, "slab_gap_eV": 2.027, "highest_filled_state_shares": {"O": 0.95, "Si": 0.0, "Hf": 0.05, "V": 0.0, "Zr": 0.0}, "lowest_empty_state_shares": {"O": 0.23, "Si": 0.0, "Hf": 0.02, "V": 0.75, "Zr": 0.0}, "threshold_shift_V": -0.966, "largest_force_left_eV_per_angstrom": 0.081, "dopants": {"V": {"effective_coordination_number": 3.96, "oxygen_bond_angstrom": 1.73, "share_of_its_oxygens_on_Si": 0.14, "share_of_its_oxygens_on_Hf": 0.41}, "Zr": {"effective_coordination_number": 4.8, "oxygen_bond_angstrom": 2.052, "share_of_its_oxygens_on_Si": 0.11, "share_of_its_oxygens_on_Hf": 0.11}}, "Si_O_Si_bridges": 46, "oxygens_on_one_Si": 4, "O_O_bonds": 0}, "structure_from_the_learned_potentials": {"cell_angstrom": [10.5, 10.5, 30.0], "elements": "O O Si O Si O Si O O O O Si O Si O O Si O O O O O O Si O O O O Si O O O Si Si Si O O Si O O Si O Si O O Si Si O O Si O Si Si O Si Si O O O O O O O O O O O Si O O Si Si Hf O O Hf O Hf Hf O O O O O O Hf O Hf O O O O O Hf Hf O Hf Hf O O Hf Hf O O Hf Hf Hf O O Hf O Hf O O O O O O Hf Hf O O O Hf O Hf O O O O O O O O O O O O Hf O O O Hf Hf O O V O O O V V O O O O O O O O O O Zr O V V O V O Zr O", "tags": "111000110001001010101111110011110111101001001100010100001011100110110101222222112212222211212222122111211211212111222212121211211121111121121121111111111111111111111111111", "positions_angstrom": [[6.628, 2.373, 10.403], [3.284, 5.855, 10.154], [0.544, 6.293, 10.963], [10.055, 2.446, 9.141], [4.059, 4.326, 6.191], [10.076, 6.903, 7.982], [3.393, 6.464, 11.674], [8.115, 1.711, 12.796], [9.13, 8.247, 6.104], [6.52, 6.773, 7.946], [8.006, 0.011, 6.036], [4.578, 9.04, 10.671], [5.602, 4.932, 6.125], [1.937, 6.441, 5.883], [1.035, 7.492, 9.957], [5.473, 0.71, 6.773], [6.002, 5.531, 13.391], [7.048, 4.171, 8.177], [7.097, 6.53, 12.607], [9.766, 10.467, 7.889], [8.887, 0.512, 10.426], [5.43, 7.972, 9.851], [3.5, 9.744, 9.699], [3.068, 0.8, 9.606], [4.976, 4.134, 9.78], [9.587, 6.445, 11.691], [3.003, 5.303, 5.345], [2.064, 6.485, 7.508], [8.951, 0.481, 12.069], [6.628, 4.023, 13.357], [2.203, 3.477, 9.533], [4.52, 5.699, 12.623], [3.913, 1.186, 6.617], [8.011, 6.345, 11.233], [6.566, 3.877, 9.726], [5.609, 10.243, 11.139], [1.771, 6.272, 12.097], [9.46, 9.825, 6.399], [7.472, 4.929, 10.608], [7.665, 1.368, 8.23], [1.809, 9.397, 6.14], [7.909, 7.534, 10.099], [6.841, 5.403, 7.122], [6.835, 9.361, 8.149], [8.491, 9.542, 12.669], [0.61, 3.434, 9.951], [6.793, 7.977, 9.004], [0.389, 10.054, 5.615], [3.007, 0.001, 5.908], [5.515, 1.398, 11.156], [3.948, 2.685, 5.898], [3.483, 4.485, 9.28], [1.074, 7.456, 8.343], [0.328, 6.162, 5.578], [9.141, 1.09, 8.905], [9.542, 6.713, 6.456], [2.416, 1.836, 12.85], [3.537, 4.511, 7.671], [4.109, 1.699, 10.446], [5.514, 1.794, 12.713], [0.256, 5.01, 9.987], [3.166, 1.264, 8.063], [1.465, 8.93, 7.703], [0.504, 2.956, 11.492], [3.778, 8.06, 11.721], [2.218, 7.992, 5.378], [0.037, 0.602, 12.471], [6.79, 2.39, 13.527], [8.254, 5.712, 6.342], [1.655, 0.9, 10.398], [6.946, 0.243, 7.279], [1.189, 1.524, 11.838], [9.755, 8.841, 24.218], [2.752, 2.343, 22.649], [8.0, 4.747, 24.645], [8.004, 0.933, 23.13], [9.75, 2.346, 22.646], [4.502, 0.933, 23.133], [4.413, 5.056, 19.299], [8.001, 1.218, 21.015], [2.752, 7.591, 22.633], [1.003, 9.985, 24.65], [7.797, 0.3, 17.191], [8.006, 9.99, 24.651], [9.754, 5.064, 22.83], [6.254, 8.842, 24.222], [6.252, 10.318, 22.84], [1.005, 6.179, 23.113], [8.005, 3.767, 20.77], [10.077, 7.445, 14.655], [4.5, 9.989, 24.655], [9.65, 4.665, 15.137], [9.758, 7.592, 22.63], [2.754, 3.597, 24.231], [6.253, 3.6, 24.226], [8.001, 2.304, 24.602], [2.735, 2.498, 20.512], [9.752, 3.598, 24.228], [9.755, 10.318, 22.834], [8.01, 8.981, 20.783], [4.639, 0.014, 19.134], [7.974, 5.219, 19.298], [4.505, 2.302, 24.606], [2.715, 3.959, 18.99], [6.294, 7.885, 20.429], [1.003, 0.932, 23.128], [9.696, 2.638, 20.567], [9.738, 6.466, 19.141], [1.003, 7.543, 24.588], [9.775, 7.908, 20.484], [1.004, 4.741, 24.646], [0.942, 5.164, 19.287], [2.637, 6.514, 18.902], [4.471, 9.01, 20.661], [6.253, 5.065, 22.825], [8.006, 7.549, 24.584], [6.248, 2.344, 22.646], [2.755, 5.062, 22.832], [2.823, 7.844, 20.497], [8.004, 6.182, 23.111], [5.024, 8.029, 16.565], [4.505, 4.746, 24.647], [7.886, 6.468, 20.944], [2.753, 8.84, 24.221], [0.965, 1.204, 20.981], [7.98, 10.489, 19.3], [0.999, 2.298, 24.603], [4.541, 6.436, 20.827], [3.293, 8.797, 18.384], [6.178, 4.12, 19.083], [6.255, 7.595, 22.632], [2.268, 7.23, 16.156], [0.945, 3.72, 20.727], [2.741, 0.979, 19.088], [9.705, 9.302, 18.972], [9.701, 3.983, 18.857], [4.507, 7.548, 24.584], [3.537, 2.648, 15.245], [6.218, 2.646, 20.58], [2.753, 10.316, 22.837], [9.332, 2.47, 16.633], [6.257, 1.313, 19.129], [4.504, 6.181, 23.111], [0.832, 0.095, 19.222], [6.308, 9.292, 18.978], [4.421, 3.678, 20.831], [3.456, 7.361, 17.328], [4.414, 5.83, 17.325], [1.877, 4.55, 14.275], [5.081, 0.337, 16.99], [6.51, 0.474, 16.106], [2.272, 2.852, 14.336], [0.849, 2.022, 15.027], [9.697, 1.298, 19.102], [1.085, 6.452, 20.959], [9.584, 10.373, 15.134], [0.541, 5.191, 17.094], [5.892, 5.973, 14.967], [0.812, 0.394, 17.143], [1.178, 8.99, 20.468], [6.72, 1.972, 15.091], [8.008, 4.998, 17.152], [0.775, 5.99, 15.202], [4.493, 1.186, 20.959], [6.193, 6.777, 16.579], [9.456, 4.228, 16.753], [7.564, 7.573, 16.15], [10.314, 1.118, 16.044], [6.478, 6.663, 18.656], [8.57, 8.784, 14.501], [6.746, 9.721, 14.973]]}, "structure_after_r2SCAN": {"cell_angstrom": [10.5, 10.5, 30.0], "elements": "O O Si O Si O Si O O O O Si O Si O O Si O O O O O O Si O O O O Si O O O Si Si Si O O Si O O Si O Si O O Si Si O O Si O Si Si O Si Si O O O O O O O O O O O Si O O Si Si Hf O O Hf O Hf Hf O O O O O O Hf O Hf O O O O O Hf Hf O Hf Hf O O Hf Hf O O Hf Hf Hf O O Hf O Hf O O O O O O Hf Hf O O O Hf O Hf O O O O O O O O O O O O Hf O O O Hf Hf O O V O O O V V O O O O O O O O O O Zr O V V O V O Zr O", "tags": "111000110001001010101111110011110111101001001100010100001011100110110101222222112212222211212222122111211211212111222212121211211121111121121121111111111111111111111111111", "positions_angstrom": [[6.605, 2.366, 10.361], [3.227, 5.858, 10.125], [0.533, 6.29, 10.942], [10.055, 2.446, 9.141], [4.059, 4.326, 6.191], [10.076, 6.903, 7.982], [3.369, 6.457, 11.643], [8.099, 1.675, 12.714], [9.13, 8.247, 6.104], [6.52, 6.773, 7.946], [8.006, 0.011, 6.036], [4.575, 9.018, 10.663], [5.602, 4.932, 6.125], [1.937, 6.441, 5.883], [1.027, 7.495, 9.955], [5.473, 0.71, 6.773], [5.988, 5.489, 13.273], [7.048, 4.171, 8.177], [7.077, 6.532, 12.544], [9.766, 10.467, 7.889], [8.87, 0.49, 10.382], [5.437, 7.944, 9.862], [3.506, 9.706, 9.668], [3.057, 0.756, 9.58], [4.966, 4.161, 9.79], [9.578, 6.421, 11.661], [3.003, 5.303, 5.345], [2.064, 6.485, 7.508], [8.93, 0.433, 12.011], [6.636, 3.998, 13.208], [2.206, 3.465, 9.523], [4.513, 5.658, 12.513], [3.913, 1.186, 6.617], [8.01, 6.339, 11.191], [6.553, 3.878, 9.715], [5.603, 10.226, 11.102], [1.742, 6.278, 12.105], [9.46, 9.825, 6.399], [7.48, 4.92, 10.579], [7.665, 1.368, 8.23], [1.809, 9.397, 6.14], [7.928, 7.53, 10.068], [6.841, 5.403, 7.122], [6.835, 9.361, 8.149], [8.436, 9.475, 12.494], [0.618, 3.419, 9.95], [6.793, 7.977, 9.004], [0.389, 10.054, 5.615], [3.007, 0.001, 5.908], [5.497, 1.378, 11.106], [3.948, 2.685, 5.898], [3.472, 4.481, 9.276], [1.074, 7.456, 8.343], [0.328, 6.162, 5.578], [9.141, 1.09, 8.905], [9.542, 6.713, 6.456], [2.471, 1.68, 12.728], [3.537, 4.511, 7.671], [4.088, 1.672, 10.407], [5.484, 1.786, 12.652], [0.269, 4.995, 9.987], [3.166, 1.264, 8.063], [1.465, 8.93, 7.703], [0.543, 2.917, 11.484], [3.753, 8.05, 11.705], [2.218, 7.992, 5.378], [0.018, 0.547, 12.397], [6.781, 2.376, 13.427], [8.254, 5.712, 6.342], [1.618, 0.85, 10.314], [6.946, 0.243, 7.279], [1.184, 1.45, 11.775], [9.575, 8.708, 23.81], [2.571, 2.21, 22.241], [7.82, 4.614, 24.236], [7.824, 0.8, 22.721], [9.569, 2.212, 22.238], [4.322, 0.8, 22.724], [4.194, 4.904, 18.897], [7.829, 1.095, 20.61], [2.572, 7.458, 22.224], [0.823, 9.852, 24.242], [7.655, 0.064, 16.835], [7.826, 9.856, 24.242], [9.573, 4.931, 22.422], [6.074, 8.709, 23.814], [6.072, 10.185, 22.432], [0.825, 6.046, 22.704], [7.85, 3.632, 20.348], [9.938, 7.366, 14.426], [4.32, 9.856, 24.247], [9.608, 4.515, 14.715], [9.578, 7.458, 22.222], [2.574, 3.464, 23.822], [6.072, 3.467, 23.817], [7.821, 2.17, 24.193], [2.551, 2.365, 20.113], [9.571, 3.464, 23.82], [9.574, 10.185, 22.426], [7.838, 8.844, 20.411], [4.466, -0.102, 18.755], [7.832, 5.067, 18.885], [4.324, 2.168, 24.198], [2.521, 3.805, 18.564], [6.12, 7.768, 20.068], [0.823, 0.799, 22.72], [9.537, 2.49, 20.158], [9.566, 6.323, 18.733], [0.823, 7.41, 24.18], [9.601, 7.754, 20.089], [0.823, 4.608, 24.238], [0.77, 5.033, 18.893], [2.441, 6.386, 18.498], [4.29, 8.881, 20.292], [6.073, 4.932, 22.416], [7.826, 7.416, 24.175], [6.068, 2.211, 22.237], [2.575, 4.928, 22.424], [2.652, 7.712, 20.11], [7.824, 6.049, 22.702], [4.847, 8.002, 16.243], [4.324, 4.613, 24.238], [7.704, 6.324, 20.527], [2.573, 8.707, 23.812], [0.787, 1.072, 20.586], [7.819, 10.339, 18.93], [0.819, 2.165, 24.194], [4.367, 6.303, 20.4], [3.074, 8.689, 18.035], [5.998, 4.039, 18.692], [6.075, 7.461, 22.223], [2.126, 7.145, 15.759], [0.777, 3.588, 20.334], [2.564, 0.847, 18.71], [9.533, 9.142, 18.598], [9.56, 3.838, 18.445], [4.326, 7.415, 24.175], [3.653, 2.584, 15.083], [6.049, 2.53, 20.17], [2.573, 10.183, 22.428], [9.263, 2.327, 16.286], [6.102, 1.2, 18.724], [4.323, 6.047, 22.703], [0.672, -0.075, 18.864], [6.123, 9.166, 18.622], [4.232, 3.544, 20.422], [3.278, 7.284, 16.96], [4.268, 5.792, 16.989], [1.949, 4.416, 14.078], [4.898, 0.219, 16.638], [6.356, 0.371, 15.799], [2.374, 2.746, 14.182], [0.933, 1.934, 14.86], [9.545, 1.138, 18.7], [0.9, 6.312, 20.552], [9.497, 10.342, 14.823], [0.415, 5.093, 16.694], [5.825, 5.88, 14.831], [0.725, 0.15, 16.811], [0.997, 8.842, 20.112], [6.674, 1.962, 14.979], [7.926, 4.855, 16.732], [0.681, 5.886, 14.805], [4.333, 1.063, 20.553], [6.063, 6.798, 16.37], [9.371, 4.102, 16.346], [7.438, 7.597, 15.916], [10.297, 1.011, 15.745], [6.397, 6.583, 18.225], [8.447, 8.708, 14.319], [6.565, 9.704, 14.588]]}, "run_times": ["melt and quench of 2 cells with the learned potential PET-MAD, 64 runs (171 atoms): 2,370 to 6,006 s each on 4 vCPUs (AMD EPYC, Intel Xeon).", "r²SCAN relaxation, 128 runs (171 atoms): 114 to 1,258 s each on 16 vCPUs (AMD EPYC, Intel Xeon).", "HSE06 single point, 3 runs (171 atoms): 1,173 to 1,382 s each on 16 vCPUs (Intel Xeon)."]}